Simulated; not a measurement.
{"formula": "Cu2O", "space_group": "I4_1/amd", "property": "elastic stiffness", "method": {"name": "r²SCAN, from the stresses under strains of about 1% with the atoms relaxed, at 0 K", "program": "dft", "known_error": "In our tests of r²SCAN on semiconductors and insulators without moments, the bulk modulus was typically 6% from the measured one (167 crystals), and the shear modulus 4%, mostly too high (57)."}, "notes": ["The constants are the independent ones, in Voigt's notation, with x along a and y in the plane of a and b.", "The first three moduli are a polycrystal's, as Hill's means of Reuss's and Voigt's bounds, and they give the sound speeds and the Debye temperature. The hydrostatic bulk modulus is a single crystal's, in the limit of zero pressure. The minimum conductivity is Cahill's estimate of what vibrations alone would carry in the same solid fully disordered, at high temperature, and isn't the crystal's.", "An elastically stable crystal can still have unstable vibrations.", "The remaining notes are on the crystal's structure and ground state.", "r²SCAN binds monovalent Cu in oxides too weakly against divalent Cu and the metal, by about 0.1 eV for each Cu atom in our test against measurement. So it makes Cu₂O unstable against CuO and Cu, though the real one is stable.", "r²SCAN puts Cu's and Ag's filled d levels too high, so such a compound's gap is typically 0.8 to 1.5 eV too narrow, and can close."], "caution": "Some of these results are doubtful; see the notes after them.", "structure": {"origin_choice": 2, "cell": {"a": 3.702, "c": 10.151}, "sites": [["Cu", "8e", 0, 0.25, 0.1538], ["O", "4a", 0, 0.75, 0.125]], "relaxed_in": "r²SCAN", "starting_structure": "a calculated one from the Open Quantum Materials Database"}, "values": {"bulk_modulus_GPa": 96.1, "shear_modulus_GPa": 26.4, "young_modulus_GPa": 72.5, "poisson_ratio": 0.37, "elastically_stable": true, "elastic_constants_GPa": {"C11": 331, "C12": 101, "C13": 66.8, "C33": 60.2, "C44": 5.6, "C66": 33.6}, "density_g_per_cm3": 6.83, "hydrostatic_bulk_modulus_GPa": 59.9, "bulk_modulus_bounds_GPa": [59.9, 132], "shear_modulus_bounds_GPa": [11.4, 41.4], "universal_anisotropy_index": 14, "bulk_over_shear_modulus": 3.64, "young_moduli_along_x_y_z_GPa": [254, 254, 39.5], "linear_compressibilities_along_x_y_z_per_TPa": [-0.39, -0.39, 17.5], "longitudinal_sound_speed_km_per_s": 4.38, "transverse_sound_speed_km_per_s": 1.96, "mean_sound_speed_km_per_s": 2.22, "debye_temperature_K": 292, "minimum_lattice_thermal_conductivity_W_per_m_K": 0.9}, "measured": ["Measured on Cu2O (Pn-3m): Debye temperature 188 K.", "Measured on Cu2O (Pn-3m): Debye temperature 181 K (from elastic constants).", "Measured on Cu2O (Cu2O type, Pn-3m): Poisson's ratio 0.455 (Hill average from single-crystal elastic constants, ultrasonic pulse).", "Measured on Cu2O (Pn-3m): Poisson's ratio 0.454 (single crystal, ultrasonic).", "Measured on Cu2O (cuprite, Pn-3m): Young's modulus 30.12 GPa (293 K).", "Measured on Cu2O (cuprite, Pn-3m): Young's modulus 30.12 GPa.", "Measured on Cu2O (Cu2O type, Pn-3m): bulk modulus 111.96 GPa (adiabatic, Hill average from single-crystal elastic constants, ultrasonic pulse).", "Measured on Cu2O (cuprite, Pn-3m): bulk modulus 110 GPa (300 K, adiabatic).", "Measured on Cu2O (Pn-3m): bulk modulus 105 GPa.", "Measured on Cu2O (Pn-3m): density 6 g/cm³ (293 to 298 K).", "Measured on Cu2O (Cu2O type, Pn-3m): density 6.1 g/cm³ (293 K, X-ray density).", "Measured on Cu2O (Pn-3m): longitudinal speed of sound 4.5 km/s (single crystal).", "Measured on Cu2O (Pn-3m): shear modulus 10.3 GPa (single crystal, ultrasonic).", "Measured on Cu2O (cuprite, Pn-3m): shear modulus 10.35 GPa.", "Measured on Cu2O (Cu2O type, Pn-3m): shear modulus 10.35 GPa (Hill average from single-crystal elastic constants, ultrasonic pulse)."], "ground_state": {"method": "r²SCAN", "program": "dft", "energy_above_hull_meV_per_atom": 126, "magnetic_order": "none"}, "notes_on_the_results": {"notes": ["The crystal is so anisotropic that its polycrystal's moduli are only a rough guide.", "The remaining notes are on the crystal's structure and ground state.", "The crystal's relaxation began in space group P4_32_12 with 12 atoms in the primitive cell, and ended within 0.03 Å of the higher symmetry of space group I4_1/amd.", "Another structure of this formula, a measured one (COD 9007497) in space group Pn-3m, lies 100 meV per atom below the crystal."]}, "run_times": {"this_property": ["r²SCAN relaxation in a fixed cell for the elastic constants, 4 runs (6 atoms, 18×18×18 k-mesh): from 29 s (1 step) to 4.1 min (6 steps) on 16 vCPUs (AMD EPYC), summing to 8.3 min."]}}